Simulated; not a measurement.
{"formula": "NdAl3Br12", "space_group": "P3_121", "property": "effective masses", "method": {"name": "r²SCAN+rVV10 without spin–orbit coupling or phonons, as the bare bands' conductivity masses, averaged over each edge's carriers at 300 K", "program": "Our DFT code and BoltzTraP2 26.3.1"}, "notes": ["A carrier's mass is the harmonic mean over directions.", "The distance to the next band is the least at one k-point, among the states within 0.1 eV of the edge.", "A density-of-states mass gives the effective density of states at 300 K, and can lie under the conductivity mass where a band isn't parabolic.", "Real 4f levels, which are left out, can lie within the gap, and then take the place of a band edge.", "Values are capped at 50 mₑ. A heavier mass is only rough, and the interpolation's noise can make it far too light.", "The remaining notes are on the crystal's structure and ground state.", "Nd is calculated as trivalent, with its 4f electrons held in the core, so their moment and levels are left out. Its PAW file is pslibrary's, regenerated with an added f projector that was set by agreement with VASP.", "The gap in r²SCAN+rVV10 is usually too narrow, but the 4f levels that are left out, above all Pr's and Tb's, can really lie inside a wide gap, and make the real one narrower still."], "caution": "Some of these results are doubtful; see the notes after them.", "structure": {"cell": {"a": 10.277, "c": 18.317}, "sites": [["Nd", "3a", 0.274, 0, "1/3"], ["Al", "3b", 0.8944, 0, "5/6"], ["Al", "6c", 0.3108, 0.6795, 0.6085], ["Br", "6c", 0.0302, 0.7834, 0.0632], ["Br", "6c", 0.075, 0.8739, 0.4702], ["Br", "6c", 0.0783, 0.5039, 0.5527], ["Br", "6c", 0.1171, 0.417, 0.9796], ["Br", "6c", 0.2123, 0.4971, 0.2024], ["Br", "6c", 0.2366, 0.7009, 0.3778]], "relaxed_in": "r²SCAN+rVV10", "starting_structure": "a calculated one from the Materials Project"}, "values": {"electron_mass_mₑ": "over 50", "electron_masses_by_direction_mₑ": {"in the ab plane": "over 50", "along c": "over 50"}, "electron_density_of_states_mass_mₑ": 17, "effective_density_of_conduction_states_at_300_K_per_cm3": 1.7e+21, "conduction_bottom_at": "M", "distance_to_the_next_conduction_band_eV": 0.0, "hole_mass_mₑ": "over 50", "hole_masses_by_direction_mₑ": {"in the ab plane": "over 50", "along c": 47}, "hole_density_of_states_mass_mₑ": 14, "effective_density_of_valence_states_at_300_K_per_cm3": 1.3e+21, "valence_top_at": "K", "distance_to_the_next_valence_band_eV": 0.0}, "ground_state": {"method": "r²SCAN+rVV10", "program": "our DFT code", "energy_above_hull_meV_per_atom": 11, "magnetic_order_without_4f_moments": "none"}, "notes_on_the_results": {"notes": ["The conduction band comes within 0.02 eV of its bottom at K too.", "Electrons, whose edge lies at M: 270 mₑ in the ab plane and 200 along c, with a harmonic mean of 240. Their band comes within 0.02 eV of that edge at K, where the gap counts as direct. Their density-of-states mass, with all bands and valleys, is 16.7 mₑ. At the edge's own wavevector, the next band lies 0.02 eV higher. Among the states within 0.1 eV of the edge, that vertical distance falls to zero.", "Holes, whose edge lies at K: 77 mₑ in the ab plane and 47.3 along c, with a harmonic mean of 64. Their density-of-states mass, with all bands and valleys, is 13.9 mₑ. At the edge's own wavevector, the next band lies 0.05 eV lower. Among the states within 0.1 eV of the edge, that vertical distance falls to zero.", "The interpolation failed our checks on a uniform k-mesh of 36 points, so these masses are from one of 144, with any finer points near the band edges."], "on_the_method": {"known_error": "We have no test on bands as narrow as its electrons' and holes', whose masses depend strongly on the functional, and whose real carriers often hop as small polarons."}}, "run_times": {"this_property": ["Our DFT code, r²SCAN+rVV10 single point with band energies, 8 runs (48 atoms, 9 k-points): from 21 s (bands at 7 k-points) to 6.0 min (bands at 320 k-points) on 16 vCPUs (AMD EPYC), summing to 26 min.", "BoltzTraP2, band interpolation and Boltzmann transport, 2 runs (48 atoms, 24 bands): 4 s (11 irreducible k-points) and 5 s (60 irreducible k-points) on 4 vCPUs (AMD EPYC).", "Together these used 6.8 vCPU-hours."]}}